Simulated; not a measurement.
{"kind": "the pinning of a ferroelectric domain wall by a point defect", "material": "Hf₀.₅Zr₀.₅O₂ (ordered, in planes that alternate along c)", "phase": "the polar orthorhombic phase (Pca2₁), with its long axis a, its polar and spacer layers of oxygen stacked along b, and its polar axis c. Its non-polar parent is taken as the cubic fluorite", "condition": "on its own relaxed lattice", "wall": "180° wall on (010), with the tetragonal pattern reversed and the polar layers in register, which is locally Pbca", "domains": "B is A under the operation (a,b,−c) about a cation's site of the cubic fluorite. The tetragonal pattern is the oxygen columns' alternating shift along a.", "route": "As the wall moves, the threefold oxygens pass through the cations' plane, into the next tetrahedron along c. A layer that is half switched shears towards the monoclinic phase, and isn't counted as a form of this wall.", "defect": "a vacancy of O, with a charge of +2", "site": "at (0.25, 0.75, 0.25) of the non-polar parent's cell. The oxygen's site has 3 cation neighbours in A and 3 in B", "method": "Plane-wave PAW DFT at 0 K, with no applied field and no zero-point energy, in our DFT code, whose builds are named with the runs below. The main method is r²SCAN+rVV10, on whose forces the structures were relaxed. The periodic cell has 168 sites and two walls, and is 35 Å long. Its vectors are held at the clean cell's, midway through a step. The defect repeats every 7.3 Å along the wall, one to 53 Å², and every energy is for that area. A uniform background balances its charge, with no correction. Its images make a charged sheet, whose field can attract a wall that is more polarisable than a domain. One wall was put at 4 places, 5.0 Å apart. At each, the defect began on its own site, wherever the switching had carried that, and its diffusion wasn't searched. Deep in a domain the defect lies 12.6 Å or more from either wall. Each time DFT relaxed it, the learned potential PET-MAD then relaxed 11 shaken copies, and DFT tried the lowest other forms that it found, and those from the wall's other places, if any. PET-MAD also relaxed up to 22 starts each time with one nearby oxygen moved by about 1 Å. DFT tried up to three low forms from those, and any like forms from the other places, short of a hop, which lowered none of the structures. Switching carries the defect along, and a wall that leaves it behind wasn't calculated. A wall's stated distance leaves out any slide or lean of under a fifth of a step. At its lowest place, the host's moves and any empty site count from a clean cell whose wall lies only about there, which can shift them by 0.1 Å or more. A climbing elastic band joins each place to the next. It began on the clean wall's path, and on another too where PET-MAD found a lower one from other orders of the moving rows. The values in r²SCAN, PBEsol, LDA and HSE06 are single points on the main method's structures, stretched to each one's own lattice, which tend to agree better than separate relaxations would. Our DFT code's energies are on a shifted 2×2×1 k-mesh, at a cutoff of 540 eV (510 in HSE06). Its search for lower electronic states was on for each of those points, which were closed shells, without spin.", "numerical_checks": "For 55 cases in AlN, GaN and ZnO, a cell of 1.5 or 2 times the area, with longer columns, changed 54 bindings by 0.012 eV on average (7% of their mean size, and 0.15 eV at most, though some under 0.04 eV rose by half or more), and one by 0.22 eV, or 46% (GaN's N vacancy with a charge of +3, which took another form in the wider cell). But the barrier through the defect, less the clean wall's, fell in 46 of the 47 that have one, on average by about 100% of its mean size, and in nine enough to change its sign. For three defects in PbTiO₃, at 2.25 times the area, those two changes were 27% and 87%. For six at HfO₂'s Pbca wall, at twice the area, they were 7% and 104%, and for a charged vacancy the second changed sign. At another of HfO₂'s (010) walls three bindings fell by 8 to 38%, most for a charged vacancy that had held the wall partway through a step. So barriers, and such bindings, hold only for the cell that is named. Other walls of fluorites, and the niobates, hadn't been compared so. In 16 cases VASP's bindings on the same structures differed by 4% on average. Three times as many shaken copies changed none of 15 defects in AlN, HfO₂ and PbTiO₃ by over 1 meV, but shakes can miss a lower form altogether. Only fluorites can have had such starts, and the method says if they did. ", "series": ["The 180° wall on (010), with the tetragonal pattern reversed and the polar layers in register, which is locally Pbca, moving so that the threefold oxygens pass through the cations' plane, into the next tetrahedron along c, in Hf₀.₅Zr₀.₅O₂ (ordered, in planes that alternate along c), on its own relaxed lattice, with a defect at (0.25, 0.75, 0.25) of the non-polar parent's cell, in a supercell of 168 sites, changing the defect", "The 180° wall on (010), with the tetragonal pattern reversed and the polar layers in register, which is locally Pbca, moving so that the threefold oxygens pass through the cations' plane, into the next tetrahedron along c, in Hf₀.₅Zr₀.₅O₂ (ordered, in planes that alternate along c), with a vacancy of O, with a charge of +2, at (0.25, 0.75, 0.25) of the non-polar parent's cell, changing the biaxial strain", "The 180° wall on (010), with the tetragonal pattern reversed and the polar layers in register, which is locally Pbca, moving so that the threefold oxygens pass through the cations' plane, into the next tetrahedron along c, with a vacancy of O, with a charge of +2, at (0.25, 0.75, 0.25) of the non-polar parent's cell, in a supercell of 168 sites, changing the crystal"], "lab_check": "No measured wall energy, barrier or binding energy was found for HfO₂ or ZrO₂, so these values are unchecked. Of the first twelve 180° walls calculated in Hf₀.₅Zr₀.₅O₂, the main method's lowest is the one that is locally Pbca, which is the one that has been imaged (PMC8814215). That is a weak test, since earlier calculations agree. A preprint's line scans find more La at two of HfO₂'s walls than in the domains (arXiv:2603.15041), and our mark, set beforehand, was that La paired with a vacancy binds by over 0.05 eV at more than half of the walls. It does so at four of the six that were calculated, one of them by only 0.07 eV, and the other two give no binding, since the vacancy hops. That too is weak, as it tests only a sign, and our rule for telling a hop was settled after those runs.", "frame": "The wall lies in the xy plane, with the domain A above it and B below, and a step moves it upwards, so that B grows. From the non-polar parent, A's cations are shifted against its anions towards +x, and B's towards −x, and at a 90° wall both towards +z as well. A row is a line of atoms along x.", "meanings": "The binding energy is how far the lowest of the wall's places lies below the defect deep in the domain that it prefers. It's about zero or negative for a defect that repels the wall. It's counted from the named site, and another may be far lower even in a domain. The highest climb is the largest rise from any place to a later one as the wall passes, where steps beyond those calculated are taken to have the clean barrier.", "binding_energy_eV": {"r²SCAN+rVV10": -0.002, "r²SCAN": -0.001, "PBEsol": -0.002, "LDA": -0.003, "HSE06": -0.002}, "energy_deep_in_B_less_that_deep_in_A_eV": {"r²SCAN+rVV10": 0.001, "r²SCAN": 0.0, "PBEsol": 0.001, "LDA": 0.001, "HSE06": 0.0}, "clean_wall's_barrier_eV": {"r²SCAN+rVV10": 0.743, "r²SCAN": 0.774, "PBEsol": 0.729, "LDA": 0.766, "HSE06": 0.849}, "barrier_of_the_step_through_the_defect_upwards_and_downwards_eV": {"r²SCAN+rVV10": [1.066, 0.943], "r²SCAN": [1.066, 0.946], "PBEsol": [1.017, 0.9], "LDA": [1.102, 0.972], "HSE06": [1.113, 1.009]}, "highest_climb_to_pass_the_defect_upwards_and_downwards_eV": {"r²SCAN+rVV10": [1.117, 1.116], "r²SCAN": [1.113, 1.113], "PBEsol": [1.055, 1.054], "LDA": [1.142, 1.141], "HSE06": [1.177, 1.177]}, "agreement": "Every method puts the defect's binding energy to the wall within 0.02 of zero. The methods agree on the sign of the barrier of the step through the defect, as the mean of its two directions, less the clean wall's, and span 22% of the largest value. The methods agree on the sign of the highest climb to pass the defect, in the harder direction, less the clean wall's barrier, and span 13% of the largest value.", "as_the_wall_passes": {"states": ["defect deep in A", "wall 7.5 Å below the defect", "top of band 1", "wall 2.5 Å below the defect", "top of band 2", "wall 2.5 Å above the defect", "top of band 3", "wall 7.5 Å above the defect", "defect deep in B"], "energies_eV": {"r²SCAN+rVV10": [0.0, 0.002, 0.861, 0.051, 1.117, 0.174, 1.053, 0.037, 0.001], "r²SCAN": [0.0, 0.001, 0.898, 0.047, 1.113, 0.167, 1.097, 0.038, 0.0], "PBEsol": [0.0, 0.002, 0.837, 0.039, 1.055, 0.155, 1.007, 0.032, 0.001], "LDA": [0.0, 0.003, 0.869, 0.041, 1.142, 0.17, 1.031, 0.032, 0.001], "HSE06": [0.0, 0.002, 0.977, 0.056, 1.168, 0.159, 1.177, 0.042, 0.0]}}, "in_r²SCAN+rVV10": {"clean_wall_energy_mJ_per_m2": -31, "single_domain": {"lattice_Å": {"a": 5.251, "b": 5.039, "c": 5.063}, "change_of_polarisation_as_the_wall_passes_by_Berry_phases_µC_per_cm2": 134.4}, "deep_in_A": {"a vacancy of O": {"distances_of_the_nearest_counter_ions_from_the_empty_site_Å": [2.29, 2.3, 2.38, 3.21]}, "furthest_move_of_a_host_atom": "O, by 0.38 Å"}, "deep_in_B": {"a vacancy of O": {"distances_of_the_nearest_counter_ions_from_the_empty_site_Å": [2.29, 2.29, 2.38, 3.21]}, "furthest_move_of_a_host_atom": "O, by 0.38 Å"}, "at_the_lowest_of_the_wall's_places": {"a vacancy of O": {"distances_of_the_nearest_counter_ions_from_the_empty_site_Å": [2.29, 2.3, 2.38, 3.22]}, "furthest_move_of_a_host_atom": "O, by 0.38 Å"}}, "from_the_last_filled_level_to_the_first_empty_one_on_the_k-mesh_deep_in_A_deep_in_B_and_at_the_lowest_place_eV": {"about": "The charged sheet bends the bands across this cell, which can narrow these by 1 eV or more, and in a squat cell its images can widen them. So they're neither the crystal's gap nor a lone defect's level.", "r²SCAN+rVV10": [3.31, 3.32, 3.31], "HSE06": [4.31, 4.32, 4.31], "with_the_walls_and_no_defect": {"r²SCAN+rVV10": 4.6, "HSE06": 5.72}}, "structure_in_r²SCAN+rVV10": {"about": "The atoms within 3.9 Å of the defect at the lowest of the wall's places, in Å from it.", "atoms": ["O 0.543 -0.765 1.992", "Hf -0.803 0.984 -1.900", "Zr 1.949 0.587 1.079", "Hf -0.798 -1.974 1.054", "O 0.146 2.315 -0.562", "O -2.248 -1.090 -0.119", "O 0.494 -0.597 -2.507", "O 0.115 -2.603 -0.621", "O 0.513 1.820 1.998", "O 2.583 -1.134 -0.037", "O -2.443 1.475 -0.688", "O -1.975 -0.558 2.349", "O 2.720 1.507 -0.568", "Zr 1.834 -2.026 -1.707", "Zr -3.223 0.522 0.989", "O -2.028 -0.458 -2.731", "O -2.019 2.123 1.964", "Hf -0.764 0.843 3.372", "Hf -0.709 3.435 0.992", "O 0.554 2.021 -3.094"]}, "run_times": ["r²SCAN+rVV10 relaxation of the unit cell in our DFT code, with starts or steps proposed by the learned potential PET-MAD, and its Berry phases (12 atoms): 55 s on 8 vCPUs (AMD EPYC).", "r²SCAN+rVV10 relaxations and elastic bands of a clean wall in our DFT code, with starts or steps proposed by the learned potential PET-MAD (84 atoms): 2,424 s on 8 vCPUs (AMD EPYC).", "r²SCAN+rVV10 single points in our DFT code, with a search for lower electronic states (84 atoms): 437 s on 8 vCPUs (AMD EPYC).", "r²SCAN+rVV10 relaxations and elastic bands of the clean wall in the defect's cell, in our DFT code, with starts or steps proposed by the learned potential PET-MAD (168 atoms): 2,375 s on 16 vCPUs (AMD EPYC).", "r²SCAN+rVV10 relaxations of the defect with the wall at one place, in our DFT code, with starts or steps proposed by the learned potential PET-MAD, 5 runs (167 atoms): 354 to 444 s each on 8 vCPUs (AMD EPYC).", "r²SCAN+rVV10 relaxations of the defect with the wall at one place, in our DFT code, with starts or steps proposed by the learned potential PET-MAD (167 atoms): 267 s on 16 vCPUs (AMD EPYC).", "r²SCAN+rVV10 relaxations in our DFT code, where the defect's forms at the wall's places differed, from each other's: 5 s on 16 vCPUs (AMD EPYC).", "a search by the learned potential PET-MAD for forms of the defect with one anion moved far, and r²SCAN+rVV10 relaxations in our DFT code of any low ones, 6 runs: 227 to 565 s each on 16 vCPUs (AMD EPYC, Intel Xeon).", "r²SCAN+rVV10 elastic bands of one step of the wall, in our DFT code, with starts or steps proposed by the learned potential PET-MAD, 3 runs (167 atoms): 952 to 1,719 s each on 16 vCPUs (AMD EPYC).", "r²SCAN+rVV10 single points in our DFT code, with a search for lower electronic states, 2 runs (167 to 168 atoms): 890 to 1,237 s each on 16 vCPUs (AMD EPYC).", "r²SCAN relaxation of the unit cell in our DFT code, with starts or steps proposed by the learned potential PET-MAD, and its Berry phases (12 atoms): 61 s on 8 vCPUs (AMD EPYC).", "r²SCAN single points in our DFT code, with a search for lower electronic states, 2 runs (167 to 168 atoms): 510 to 1,209 s each on 16 vCPUs (AMD EPYC).", "PBEsol relaxation of the unit cell in our DFT code, with starts or steps proposed by the learned potential PET-MAD, and its Berry phases (12 atoms): 62 s on 8 vCPUs (AMD EPYC).", "PBEsol single points in our DFT code, with a search for lower electronic states, 2 runs (167 to 168 atoms): 117 to 218 s each on 16 vCPUs (AMD EPYC).", "LDA relaxation of the unit cell in our DFT code, with starts or steps proposed by the learned potential PET-MAD, and its Berry phases (12 atoms): 55 s on 8 vCPUs (AMD EPYC).", "LDA single points in our DFT code, with a search for lower electronic states, 2 runs (167 to 168 atoms): 130 to 208 s each on 16 vCPUs (AMD EPYC).", "HSE06 relaxation of the unit cell in our DFT code, with starts or steps proposed by the learned potential PET-MAD (12 atoms): 60 s on 8 vCPUs (AMD EPYC).", "HSE06 single points in our DFT code, with a search for lower electronic states, 2 runs (167 to 168 atoms): 93 to 161 s each on one H200."]}